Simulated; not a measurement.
{"formula": "Na2PbTeSe", "space_group": "Cmcm", "property": "band gap", "method": {"name": "HSE06, without phonons or spin–orbit coupling, but for the values that name the coupling", "program": "dft", "known_error": "In our tests on 56 compounds of Tl, Pb or Bi, HSE06 without spin–orbit coupling missed the measured gap by 0.5 eV on average, and was usually too wide."}, "notes": ["The change that spin–orbit coupling makes to the gap is from HSE06 made self-consistent with it.", "The gap with the coupling is the one to compare with measurement.", "In our tests on 16 gaps under 4 eV, HSE06 with the coupling was 0.2 eV narrower than measured on average, and it can be 1 eV narrower in an ionic crystal.", "Coordinates of k are in the reciprocal axes of the conventional cell."], "values": {"band_gap_eV": 0.92, "gap_type": "indirect", "valence_top_at": "zone-boundary point k = (0.5, 0.5, 0)", "conduction_bottom_at": "Γ", "least_direct_gap_eV": 1.42, "least_direct_gap_at": "Γ", "band_gap_with_spin_orbit_eV": 0.43, "least_direct_gap_with_spin_orbit_eV": 0.97}, "structure": {"cell": {"a": 4.58, "b": 16.683, "c": 8.4}, "sites": [["Na", "8f", 0, 0.1678, 0.0144], ["Pb", "4c", 0, 0.5174, 0.25], ["Te", "4c", 0, 0.7014, 0.25], ["Se", "4a", 0, 0, 0]], "relaxed_in": "r²SCAN+rVV10", "starting_structure": "a calculated one from the Alexandria database"}, "ground_state": {"method": "r²SCAN+rVV10", "program": "dft", "energy_above_hull_meV_per_atom": 78, "band_gap_eV": 0.77, "band_gap_with_spin_orbit_eV": 0.27, "magnetic_order": "none"}, "run_times": {"this_property": ["HSE06 single point with band energies, 2 runs (10 atoms, bands at 1 k-point): 12 s (12 k-points) and 19 s (48 k-points) on 16 vCPUs (Intel Xeon).", "HSE06+SOC single point with band energies (10 atoms, 12 k-points, bands at 1 k-point): 1.7 min on 16 vCPUs (Intel Xeon).", "Together these used 36 vCPU-minutes."]}}